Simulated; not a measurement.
{"formula": "Li14MgSi4", "space_group": "I-42d", "property": "spin–orbit splittings at the band edges", "method": {"name": "r²SCAN with spin–orbit coupling", "program": "dft", "known_error": "In our tests on 11 semiconductors with no atom heavier than tellurium, r²SCAN's split-off energies were typically 5% under the measured ones (in Carrier and Wei, arXiv:cond-mat/0403409), while its gaps are usually too narrow, and its spin splittings have had only one test against measurement (Sakano et al., arXiv:1205.3005)."}, "notes": ["The bands, and so the gap, were made self-consistent with spin–orbit coupling, with no atom moved.", "Coordinates of k are in the reciprocal axes of the conventional cell."], "caution": "The crystal's structure or ground state is in some doubt; see the notes after the results.", "values": {"r²SCAN_gap_without_the_coupling_eV": 0.25, "r²SCAN_gap_with_the_coupling_eV": 0.24, "valence_top_at": "Γ", "conduction_bottom_at": "near k = (0, 0, 0.56)", "valence_spin_splitting_meV": 0, "valence_spin_splitting_coefficient_α_eV_Å": "under 0.05", "conduction_spin_splitting_meV": 0}, "structure": {"cell": {"a": 10.663, "c": 10.663}, "sites": [["Li", "8d", 0.3759, 0.25, 0.125], ["Li", "16e", 0.0378, 0.6268, 0.0185], ["Li", "16e", 0.0998, 0.6266, 0.6646], ["Li", "16e", 0.155, 0.2165, 1.0001], ["Mg", "4a", 0, 0, 0], ["Si", "16e", 0.0407, 0.704, 0.4176]], "relaxed_in": "r²SCAN", "starting_structure": "a calculated one from the Materials Project"}, "ground_state": {"method": "r²SCAN", "program": "dft", "energy_above_hull_meV_per_atom": 0, "magnetic_order": "none"}, "notes_on_the_results": {"notes": ["Without the coupling, the valence edge at Γ has three levels within 66 meV. With it, the second pair of levels there lies 12 meV lower than the first, and the third 75 meV lower. The closest fit to one threefold level has a split-off energy of 20 meV. That doesn't count as a value, since unrelated levels can fit so small an energy by chance.", "Without the coupling, the conduction edge isn't a threefold level that lies clear of the other bands, so it gets no split-off energy.", "Spins at the valence edge: the band's two branches lie within 1 meV of each other. Near Γ they have no splitting that is linear in k, or one with a coefficient under 0.05 eV Å.", "Spins at the conduction edge: the band's two branches lie within 1 meV of each other. The edge is a valley away from the k-points at which time reversal makes them meet, so it has no linear coefficient.", "The remaining notes are on the crystal's structure and ground state.", "In r²SCAN, a gap as narrow as this crystal's is often half the real one, or less."]}, "run_times": {"this_property": ["r²SCAN+SOC single point with band energies (38 atoms, 3×3×3 k-mesh, with a search for the band edges over many further k-points): 48 s on 16 vCPUs (AMD EPYC)."]}}